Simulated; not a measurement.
{"formula": "Cr2RuRh", "space_group": "Cm", "property": "magnetic ordering temperature, exchange couplings and magnons", "method": {"name": "r²SCAN linear response, with a classical Monte Carlo", "program": "The DFT code and UppASD 6.0.2"}, "notes": ["These values belong to the calculated collinear order, which may well not be the real one, and another order would have others.", "The spins are turned slightly, with all the electrons free to relax, and the energy is mapped on E = −Σ J e·e over pairs of unit vectors, so a positive J favours parallel spins.", "The Curie–Weiss temperature is much rougher than an ordering temperature, and can have the wrong sign where couplings compete.", "A coupling's neighbours are the number of such pairs that an atom of its first site has, on average.", "An element's sites are numbered as they come in the structure.", "The remaining notes are on the crystal's structure and ground state.", "r²SCAN puts the magnetic metals Cr, Fe and Co too low in energy beside many of their compounds, so one that has been made can seem unstable, most of all where that element is among its competing phases.", "r²SCAN can give a metal moments that are too large, or that the real one lacks, and can choose the wrong order.", "r²SCAN's large moments on Cr made several metals' volumes over 5% too large in our tests."], "caution": "Some of these results are doubtful; see the notes after them.", "structure": {"cell": {"a": 9.654, "b": 2.74, "c": 4.577, "beta": 116.87}, "sites": [["Cr", "2a", 0, 0, 0], ["Cr", "2a", 0.2487, 0, 0.5826], ["Ru", "2a", 0.4999, 0, 0.5043], ["Rh", "2a", 0.7502, 0, 0.082]], "relaxed_in": "r²SCAN", "starting_structure": "a calculated one from the Alexandria database"}, "values": {"curie_temperature_K": 791, "mean_field_temperature_K": 1140, "curie_weiss_temperature_K": -857, "model_keeps_the_order": true, "magnon_bandwidth_meV": 334, "mean_spins_with_what_they_induce_μB": {"Cr1": 2.42, "Cr2": 2.59}, "chief_couplings": [{"pair": "Cr1–Cr2", "distance_Å": 2.66, "neighbours": 1, "spins": "opposed", "J_meV": -60.2}, {"pair": "Cr1–Cr2", "distance_Å": 2.69, "neighbours": 2, "spins": "opposed", "J_meV": -81.1}, {"pair": "Cr1–Cr2", "distance_Å": 3.68, "neighbours": 1, "spins": "opposed", "J_meV": -18.1}, {"pair": "Cr1–Cr2", "distance_Å": 3.82, "neighbours": 2, "spins": "opposed", "J_meV": 6.1}, {"pair": "Cr1–Cr2", "distance_Å": 4.55, "neighbours": 2, "spins": "opposed", "J_meV": -12.5}, {"pair": "Cr1–Cr1", "distance_Å": 2.74, "neighbours": 2, "spins": "parallel", "J_meV": -27.3}, {"pair": "Cr2–Cr2", "distance_Å": 2.74, "neighbours": 2, "spins": "parallel", "J_meV": -34.9}, {"pair": "Cr2–Cr2", "distance_Å": 4.58, "neighbours": 2, "spins": "parallel", "J_meV": -21.4}, {"pair": "Cr2–Cr2", "distance_Å": 5.02, "neighbours": 4, "spins": "parallel", "J_meV": 16.5}]}, "ground_state": {"method": "r²SCAN", "program": "dft", "energy_above_hull_meV_per_atom": 100, "magnetic_order": "ferrimagnetic"}, "notes_on_the_results": {"notes": ["In this calculation it is a metal.", "All of one atom's couplings add up to: Cr1 +302, Cr2 +288 meV. In such a sum each counts as positive where it favours this order. The model fades them out between 12 and 24 Å, and each sum is of the faded ones, though the chief couplings are given whole. Couplings that aren't listed change these sums markedly. In the model, parallel spins lie 258 meV per spin above this order, with the structure held.", "In the model this order is stable against every small turn, so no spiral, canting or other order lies lower.", "Couplings that oppose this order cancel 41% of those that favour it. The Monte Carlo's figure is sensitive to errors in that share. In a ferrimagnet the Curie–Weiss temperature describes only the susceptibility far above the transition, and says little about the transition itself.", "The magnons are from linear spin-wave theory without anisotropy, and the long waves' energy doesn't go as the square of their wavevector, so no stiffness is given for them. The higher magnons would be broadened by the electrons' spin flips.", "The response is on a k-mesh of 1,980 points, with a smearing of 0.1 eV.", "A metal's distant couplings converge slowly. In our test on 142 metals of up to 16 atoms, by the force theorem, a k-mesh 1.5 times as fine, with the couplings faded out by 36 Å, changed the mean-field temperature by a median 1%. It changed those stiffnesses and magnon speeds that we would give as values by a median 3%, and one in ten by over 14%, and it reversed the order's stability against small turns in 9 of the metals.", "The remaining notes are on the crystal's structure and ground state.", "The crystal's relaxation moved far from the starting structure."]}, "run_times": {"this_property": ["r²SCAN single point (4 atoms, 288 k-points, spin-polarised, light settings): 15 s on 4 vCPUs (Intel Xeon).", "r²SCAN single point with exchange couplings (4 atoms, 1,980 k-points, spin-polarised): 26 min on 8 vCPUs (Intel Xeon).", "UppASD, classical Heisenberg Monte Carlo temperature scan with the model's ground state and spin waves (2 spins and 2,128 couplings per cell, supercells of some thousands of spins): 6.6 min on 4 vCPUs (AMD EPYC).", "Together these used 3.9 vCPU-hours."]}}